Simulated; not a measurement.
{"formula": "ZrPtZn3", "space_group": "P2_1/m", "property": "Bader charges", "method": {"name": "r²SCAN, with Bader's analysis of the density", "program": "our DFT code", "known_error": "In our tests on over 100 crystals, our DFT code's and VASP's mean charges of an element differed by 0.01 e in the median, and by about 0.3 e at most, in perchlorates, where our DFT code's match a calculation with all the electrons."}, "notes": ["Sites are numbered by element in the order of the structure's list, and are given only where an element's atoms differ by 0.05 e or more.", "A Bader charge is not an oxidation state: in a salt it's usually smaller, and in an alloy it also counts how the atoms share the space.", "Our own script averages the atoms' charges, and gives any maximum of the density on a bond between two like atoms of a non-metal or metalloid to those atoms.", "Electrons between the atoms, as in an electride, count as an atom's unless the density has a maximum there.", "The values leave out spin–orbit coupling."], "values": {"mean_charges_e": {"Zr": 1.58, "Pt": -1.16, "Zn": -0.14}, "charges_of_unlike_sites_e": {"Zn1": -0.22, "Zn2": 0.01, "Zn3": -0.21}, "mean_basin_volumes_Å3": {"Zr": 14.9, "Pt": 20.8, "Zn": 14.3}}, "structure": {"cell": {"a": 5.911, "b": 4.089, "c": 6.777, "beta": 106.15}, "sites": [["Zr", "2e", 0.1729, 0.25, 0.2198], ["Pt", "2e", 0.8148, 0.25, 0.4522], ["Zn", "2e", 0.1548, 0.25, 0.7929], ["Zn", "2e", 0.4843, 0.25, 0.6339], ["Zn", "2e", 0.6439, 0.25, 0.0305]], "relaxed_in": "r²SCAN", "starting_structure": "a calculated one from the Alexandria database"}, "ground_state": {"method": "r²SCAN", "program": "our DFT code", "energy_above_hull_meV_per_atom": 82, "magnetic_order": "none"}, "run_times": {"this_property": ["Our DFT code, r²SCAN single point with Bader charges (10 atoms, 588 k-points): 19 s on 16 vCPUs (AMD EPYC)."]}}